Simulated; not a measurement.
{"kind": "a ferroelectric domain wall's energy and its barrier to moving", "material": "HfO₂", "phase": "the polar orthorhombic phase (Pca2₁), with its long axis a, its polar and spacer layers of oxygen stacked along b, and its polar axis c. Its non-polar parent is taken as the cubic fluorite", "condition": "a bulk crystal strained across its polar axis, by −2% in both directions, with c relaxed, as in a film", "wall": "180° wall on (010), with the tetragonal pattern reversed and the polar layers in register, which is locally Pbca", "domains": "B is A under the operation (a,b,−c) about a cation's site of the cubic fluorite. The tetragonal pattern is the oxygen columns' alternating shift along a.", "route": "As the wall moves, each oxygen stays within its own tetrahedron of cations. A layer at the wall can shear into the monoclinic phase, which may be lower, and isn't counted as a form of this wall.", "method": "Plane-wave PAW DFT at 0 K, with no applied field and no zero-point energy, in our DFT code, whose builds are named with the runs below. The main method is r²SCAN+rVV10, on whose forces the structures were relaxed. The periodic cell has 132 sites and two walls, and is 54 Å long. Its first two vectors are the single domain's, and its third was free, under that domain's own stress, so that the energies are enthalpies. The two domains were joined at a plane and relaxed, from 1 start. The learned potential PET-MAD then relaxed 15 shaken or shifted copies of one wall, and found no other low form that passed our tests, which bar a sheared one. The step is a climbing elastic band of 11 images, on which one wall moves by 4.92 Å to its next like place, everywhere at once. PET-MAD relaxed 4 starting paths, and DFT 2 of them, with steps that the potential proposed. The barrier counts from the wall's own form, and a band can pass a monoclinic layer that lies lower than its images show. For those starts and steps, a rough term for long-range electric fields was added to the potential. All that was done again in r²SCAN and PBEsol, each from its own relaxed crystal. The values in LDA and HSE06 are single points on the main method's structures, stretched to each one's own lattice, which tend to agree better than separate relaxations would. Our DFT code's energies are on a 4×4×1 k-mesh through Γ, where the relaxations had it shifted, at a cutoff of 540 eV (510 in HSE06). Its search for lower electronic states was on for each of those points, which were closed shells, without spin. A real wall moves far more easily, by small nuclei and with the help of heat.", "numerical_checks": "In a few early wurtzites and PbTiO₃, VASP's wall energies and barriers on the same structures lay within 3% of these. In 19 walls a search three times as wide changed no energy by over 0.1%, and lowered no barrier by over 3.4 mJ/m² (7%). In short cells of 17 wurtzites and PbTiO₃ the RPA's wall energies lay 3 to 14% over r²SCAN's, and its barriers within 9%. In AgI, CuI and CuBr its energies were 25 to 290% higher, and its barriers up to 41%. In nine fluorites its energies lay within 3%, but for the Pbca wall's, which were about 10 mJ/m² (35 to 71%) lower, and its barriers were up to 54% higher. In longer cells GaN's values moved by under 1%, and the energy and barrier of PbTiO₃'s 90° wall by 1.5 and 11%.", "series": ["The 180° wall on (010), with the tetragonal pattern reversed and the polar layers in register, which is locally Pbca, moving so that each oxygen stays within its own tetrahedron of cations, in bulk HfO₂ that is strained across its polar axis, changing the biaxial strain"], "lab_check": "No measured wall energy, barrier or binding energy was found for HfO₂ or ZrO₂, so these values are unchecked. Of the first twelve 180° walls calculated in Hf₀.₅Zr₀.₅O₂, the main method's lowest is the one that is locally Pbca, which is the one that has been imaged (PMC8814215). That is a weak test, since earlier calculations agree. A preprint's line scans find more La at two of HfO₂'s walls than in the domains (arXiv:2603.15041), and our mark, set beforehand, was that La paired with a vacancy binds by over 0.05 eV at more than half of the walls. It does so at four of the six that were calculated, one of them by only 0.07 eV, and the other two give no binding, since the vacancy hops. That too is weak, as it tests only a sign, and our rule for telling a hop was settled after those runs.", "wall_energy_mJ_per_m2": {"r²SCAN+rVV10": -78.9, "r²SCAN": -69.7, "PBEsol": -68.4, "LDA": -74.1, "HSE06": -62.6}, "barrier_to_one_step_mJ_per_m2": {"r²SCAN+rVV10": 520.8, "r²SCAN": 505.1, "PBEsol": 470.0, "LDA": 481.4, "HSE06": 469.6}, "agreement": "The methods agree on the sign of the wall's energy, and span 21% of the largest value. The methods agree on the sign of the barrier, and span 10% of the largest value.", "frame": "The wall lies in the xy plane, with the domain A above it and B below, and a step moves it upwards, so that B grows. From the non-polar parent, A's cations are shifted against its anions towards +x, and B's towards −x, and at a 90° wall both towards +z as well. A row is a line of atoms along x.", "in_r²SCAN+rVV10": {"single_domain": {"lattice_Å": {"a": 5.127, "b": 4.917, "c": 5.111}, "tensile_stress_GPa": {"a": -11.0, "b": -10.3, "c": 0.0}, "change_of_polarisation_as_the_wall_passes_by_Berry_phases_µC_per_cm2": 120.4}, "expansion_across_the_wall_pm": -4, "offset_of_A's_cation_lattice_from_B's_along_x_and_y_pm": [-9, 0], "rows_across_the_wall": {"columns": "element, height above the wall (Å), shift along x (Å) from the middle of its four cations in the cubic parent", "rows": ["O -7.4 0.602", "O -7.4 0.604", "O -4.9 -0.001", "O -4.9 -0.003", "O -2.5 0.621", "O -2.5 0.632", "O 0.0 0.016", "O 0.0 -0.016", "O 2.5 -0.632", "O 2.5 -0.621", "O 4.9 0.002", "O 4.9 0.001", "O 7.4 -0.604", "O 7.4 -0.602"]}, "bonds_and_charges": {"about": "An ion's neighbours are the counter-ions within 1.27 times the mean of its three shortest bonds.", "in_a_domain": {"O": {"least_and_most_Bader_charge": [-1.37, -1.36]}, "Hf": {"ions_by_number_of_neighbours": {"7": 4}, "shortest_mean_longest_bond_Å": [2.009, 2.125, 2.198], "least_and_most_Bader_charge": [2.73, 2.73]}}, "within_2.9_Å_of_the_wall": {"O": {"least_and_most_Bader_charge": [-1.37, -1.35]}, "Hf": {"ions_by_number_of_neighbours": {"7": 4}, "shortest_mean_longest_bond_Å": [2.009, 2.124, 2.194], "least_and_most_Bader_charge": [2.72, 2.72]}}, "the_same_at_the_top_of_the_step": {"Hf": {"ions_by_number_of_neighbours": {"7": 2, "8": 2}, "shortest_mean_longest_bond_Å": [2.004, 2.161, 2.471], "least_and_most_Bader_charge": [2.72, 2.75]}, "O": {"least_and_most_Bader_charge": [-1.38, -1.34]}}}, "step": {"wall's_area_in_the_cell_Å2": 26.2, "images'_energies_meV": [0, 41, 301, 672, 851, 531, 302, 549, 851, 681, 314, 50, 0], "share_of_the_step's_dipole_by_formal_charges": [0.0, 0.02, 0.11, 0.22, 0.35, 0.49, 0.5, 0.5, 0.65, 0.78, 0.88, 0.97, 1.0], "furthest_move": "O, by 1.82 Å", "order": "The cell's 2 moving rows go one after another.", "field_that_would_tilt_every_image_below_the_start_to_first_order_MV_per_cm": 31.0}}, "in_r²SCAN": {"lattice_Å": {"a": 5.141, "b": 4.929, "c": 5.124}, "tensile_stress_GPa": {"a": -10.6, "b": -10.3, "c": 0.0}, "change_of_polarisation_as_the_wall_passes_by_Berry_phases_µC_per_cm2": 117.5}, "in_PBEsol": {"lattice_Å": {"a": 5.124, "b": 4.917, "c": 5.111}, "tensile_stress_GPa": {"a": -10.5, "b": -9.8, "c": 0.0}, "change_of_polarisation_as_the_wall_passes_by_Berry_phases_µC_per_cm2": 120.9}, "band_edges": {"about": "On the k-mesh, with the potentials lined up in the middles of the domains.", "r²SCAN+rVV10": {"gap_of_a_single_domain_eV": 4.966, "gap_of_the_cell_with_walls_eV": 4.901, "shifts_of_its_valence_and_conduction_edges_eV": [-0.02, -0.08]}, "HSE06": {"gap_of_a_single_domain_eV": 6.105, "gap_of_the_cell_with_walls_eV": 6.04, "shifts_of_its_valence_and_conduction_edges_eV": [-0.02, -0.09]}}, "structure_in_r²SCAN+rVV10": {"about": "The atoms within 5.5 Å of the plane where the domains were joined, in Å.", "cell": [[5.111, 0.0, 0.0], [0.0, 5.127, 0.0], [0.0, 0.0, 54.02]], "atoms": ["O 1.324 1.329 -4.674", "O 3.879 1.234 -4.674", "O 1.323 3.895 -5.133", "O 3.878 3.795 -5.133", "Hf 0.049 2.738 -3.772", "Hf 2.605 -0.175 -3.772", "O 1.942 0.634 -2.050", "O 4.497 1.929 -2.050", "O 1.953 3.201 -2.844", "O 4.508 4.489 -2.844", "Hf 0.036 0.179 -1.124", "Hf 2.592 2.385 -1.124", "O 1.297 1.345 0.241", "O 3.852 1.218 0.240", "O 1.265 3.781 -0.245", "O 3.821 3.909 -0.245", "Hf -0.030 2.742 1.120", "Hf 2.526 -0.179 1.120", "O 0.609 1.925 2.840", "O 3.165 0.638 2.840", "O 0.620 4.492 2.046", "O 3.176 3.198 2.046", "Hf -0.043 0.174 3.768", "Hf 2.513 2.388 3.768", "O 1.239 1.231 5.129", "O 3.795 1.332 5.129", "O 1.238 3.797 4.670", "O 3.794 3.892 4.670"]}, "run_times": ["r²SCAN+rVV10 relaxation of the unit cell in our DFT code, with starts or steps proposed by the learned potential PET-MAD, and its Berry phases, 2 runs (12 atoms): 73 to 84 s each on 8 vCPUs (AMD EPYC).", "r²SCAN+rVV10 relaxations and elastic bands of a clean wall in our DFT code, with starts or steps proposed by the learned potential PET-MAD and a rough term for long-range fields, 2 runs (132 atoms): 11,936 to 15,392 s each on 16 vCPUs (AMD EPYC, Intel Xeon).", "r²SCAN+rVV10 single points in our DFT code, with a search for lower electronic states (132 atoms): 1,263 s on 16 vCPUs (AMD EPYC).", "LDA relaxation of the unit cell in our DFT code, with starts or steps proposed by the learned potential PET-MAD, and its Berry phases, 2 runs (12 atoms): 55 to 128 s each on 8 vCPUs (AMD EPYC).", "LDA single points in our DFT code, with a search for lower electronic states (132 atoms): 272 s on 16 vCPUs (AMD EPYC).", "HSE06 relaxation of the unit cell in our DFT code, with starts or steps proposed by the learned potential PET-MAD, 2 runs (12 atoms): 63 to 91 s each on 8 vCPUs (AMD EPYC, Intel Xeon).", "HSE06 single points in our DFT code, with a search for lower electronic states (132 atoms): 14,033 s on 32 vCPUs (Intel Xeon).", "r²SCAN relaxation of the unit cell in our DFT code, with starts or steps proposed by the learned potential PET-MAD, and its Berry phases, 2 runs (12 atoms): 61 to 83 s each on 8 vCPUs (AMD EPYC).", "r²SCAN relaxations and elastic bands of a clean wall in our DFT code, with starts or steps proposed by the learned potential PET-MAD and a rough term for long-range fields, 2 runs (132 atoms): 16,682 to 25,050 s each on 16 vCPUs (AMD EPYC, Intel Xeon).", "r²SCAN single points in our DFT code, with a search for lower electronic states (132 atoms): 1,733 s on 16 vCPUs (Intel Xeon).", "PBEsol relaxation of the unit cell in our DFT code, with starts or steps proposed by the learned potential PET-MAD, and its Berry phases, 2 runs (12 atoms): 63 to 74 s each on 8 vCPUs (AMD EPYC).", "PBEsol relaxations and elastic bands of a clean wall in our DFT code, with starts or steps proposed by the learned potential PET-MAD and a rough term for long-range fields, 2 runs (132 atoms): 7,831 to 21,601 s each on 16 vCPUs (AMD EPYC).", "PBEsol single points in our DFT code, with a search for lower electronic states (132 atoms): 684 s on 16 vCPUs (Intel Xeon)."]}